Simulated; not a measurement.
{"formula": "BaCaPCl", "space_group": "R3m", "property": "orbital make-up of the electronic states", "method": {"name": "r²SCAN+rVV10, with Löwdin's projections of the states", "program": "our DFT code", "known_error": "In our tests on 61 crystals, our DFT code and VASP agreed within 0.05 eV on a centre and 1 point on a share nine times in ten, but another choice of orbitals often changes a share by 10 to 60% of itself, and typically moves a centre by 0.1 eV, or by 0.3 for an early metal's d and 0.7 for a metal's p."}, "notes": ["Our DFT code projects the states on free atoms' orbitals, made orthogonal by Löwdin's method, and our own script averages over energy, so counts and shares are approximate.", "A shell's centre is the mean energy of the middle 80% of its filled states, over all its element's atoms, and its marks are the means around their 10% and 90% points. Its count includes its share of the bonds, so a formally empty shell has one too.", "Energies are from the valence-band top, and states are counted down to −17 eV. A shell may have gaps between its marks, so its centre is a mean and needn't be a level. Weight in a distant band can pull a mark far out, and the centre too.", "The shares of the highest filled and the lowest empty state are means over any states that are degenerate with them. Those within 0.3 eV can differ, since a flatter band nearby can outweigh that state.", "The rest of the states lies in shells that aren't named, such as most elements' outer s, or in no orbital, as between the atoms. Most metals' empty p shells aren't projected on, so their neighbours' counts and shares take in part of that weight.", "The empty d shells of Ba and Ca are projected on for the shares, and not for the counts.", "The d shells of Ba and Ca are wide enough to take in part of the neighbours' states, so their weight in the filled states can be too high.", "These states are calculated without spin–orbit coupling, which would split Ba 5p.", "The remaining notes are on the crystal's structure and ground state.", "The gap in r²SCAN+rVV10 is typically 20 to 30% too narrow, by our tests."], "values": {"filled_shells": {"Ba 5p": {"electrons_per_atom": 6.0, "centre_eV": -12.7, "lower_mark_eV": -13.0, "upper_mark_eV": -12.1}, "P 3p": {"electrons_per_atom": 5.0, "centre_eV": -0.52, "lower_mark_eV": -1.1, "upper_mark_eV": -0.1}, "Cl 3p": {"electrons_per_atom": 5.8, "centre_eV": -4.68, "lower_mark_eV": -5.0, "upper_mark_eV": -4.5}}, "shares_within_0.3_eV_of_the_valence_band_top_percent": {"P 3p": 72, "Ba 5d": 13, "Ca 3d": 12, "Cl 3p": 1, "the rest": 3}, "shares_within_0.3_eV_of_the_conduction_band_bottom_percent": {"Ba 5d": 61, "Ca 3d": 32, "P 3p": 3, "Cl 3p": 1, "the rest": 4}, "shares_of_the_highest_filled_state_percent": {"P 3p": 70, "Ca 3d": 13, "Ba 5d": 13, "Cl 3p": 2, "the rest": 1}, "shares_of_the_lowest_empty_state_percent": {"Ba 5d": 62, "Ca 3d": 33, "P 3p": 2, "the rest": 4}}, "structure": {"cell": {"a": 4.395, "c": 21.377}, "sites": [["Ba", "3a", 0, 0, 0], ["Ca", "3a", 0, 0, 0.48], ["P", "3a", 0, 0, 0.7502], ["Cl", "3a", 0, 0, 0.2335]], "relaxed_in": "r²SCAN+rVV10", "starting_structure": "a calculated one from the Alexandria database"}, "ground_state": {"method": "r²SCAN+rVV10", "program": "our DFT code", "energy_above_hull_meV_per_atom": 44, "magnetic_order": "none"}, "notes_on_the_results": {"notes": ["The highest energy at which Ba 5p holds most of the states is −12.46 eV, and the next band begins 4.30 eV above that."]}, "run_times": {"this_property": ["Our DFT code, r²SCAN+rVV10 single point with density of states, 2 runs (4 atoms, 7×7×7 k-mesh, 15×15×15 k-mesh for the density of states): 20 to 25 s each on 16 vCPUs (Intel Xeon).", "Of these, the runs added for the analysis of the shells (methods run: r²SCAN+rVV10) used 5.3 vCPU-minutes.", "Of these, the runs added for the analysis of the band edges (methods run: r²SCAN+rVV10) used 6.7 vCPU-minutes.", "A calculation may also rest on runs that weren't added for it."]}}